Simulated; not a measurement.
{"formula": "NaCrSi2O6", "space_group": "C2/c", "property": "relaxed structure and ground state", "method": {"name": "PBE+D3", "program": "dft", "in_general": "The crystal is relaxed with density functional theory in a plane-wave PAW code, using PBE+D3, with spin. That is PBE, a GGA functional, with the D3(BJ) correction for dispersion forces. DFT starts from a learned potential's guess (PET-MAD or PET-OMat) where that lies near the starting structure, and from the starting structure too where the guess goes far. A few collinear magnetic orders are tried wherever a moment survives, and the relaxation keeps the starting symmetry unless such an order lowers it. All this is at 0 K, for perfectly ordered crystals, without zero-point energy, spin–orbit coupling or a Hubbard U."}, "structure": {"cell": {"a": 9.631, "b": 8.712, "c": 5.28, "beta": 107.36}, "sites": [["Na", "4e", 0, 0.1992, 0.25], ["Cr", "4e", 0, 0.5915, 0.25], ["Si", "8f", 0.2075, 0.0925, 0.7679], ["O", "8f", 0.1136, 0.4188, 0.1371], ["O", "8f", 0.1393, 0.2607, 0.6936], ["O", "8f", 0.1457, 0.0116, 0.9945]], "relaxed_in": "PBE+D3", "starting_structure": "a measured one from the Crystallography Open Database", "before_relaxation": {"space_group": "C2/c", "cell": {"a": 9.572, "b": 8.709, "c": 5.268, "beta": 107.5}, "sites": [["Na", "4e", 0, 0.2001, 0.25], ["Cr", "4e", 0, 0.5923, 0.25], ["Si", "8f", 0.2074, 0.0918, 0.7657], ["O", "8f", 0.1137, 0.4216, 0.1366], ["O", "8f", 0.1395, 0.2589, 0.6967], ["O", "8f", 0.1471, 0.0095, 0.9908]]}}, "values": {"volume_Å3_per_atom": 10.57, "density_g_per_cm3": 3.57, "formation_energy_eV_per_atom": -2.512, "band_gap_eV": 2.19, "least_direct_gap_eV": 2.19, "magnetic_order": "antiferromagnetic", "net_spin_moment_μB_per_formula_unit": 0.0, "largest_atomic_spin_moment_μB": 2.34}, "measured": ["Measured at an unlisted temperature: a = 9.572 Å, b = 8.709 Å, c = 5.268 Å and β = 107.50° (Origlieri et al., American Mineralogist 88, 1025, 2003; COD 9003044). The relaxed volume is 1.0% larger. In the measured cell, the relaxed fractional coordinates put every atom within 0.04 Å of its measured place."], "notes_on_the_results": {"notes": ["Relaxed NaCrSi₂O₆: space group C2/c, 20 atoms in the primitive cell, 10.57 Å³ per atom, 3.57 g/cm³", "Neighbours: Na has 8 O (6 at 2.37 to 2.43 and 2 at 2.75 Å). Cr has 6 O (2 at 1.95, 2 at 2.01 and 2 at 2.05 Å) [CrO₆ octahedron, angles 81 to 97°]. Si has 4 O (1 at 1.61, 2 at 1.65 and 1 at 1.66 Å) [SiO₄ tetrahedron, angles 106 to 116°]. O1 has 1 Si at 1.65 Å, 2 Cr at 2.01 and 2.05 Å and 1 Na at 2.37 Å. O2 has 1 Si at 1.61 Å, 1 Cr at 1.95 Å (Si–O–Cr 145°) and 1 Na at 2.39 Å. O3 has 2 Si at 1.65 and 1.66 Å (139° apart) and 2 Na at 2.43 and 2.75 Å. The shortest Na–Si distance is 3.01 Å, Cr–Cr 3.08 Å, Si–Si 3.09 Å, Cr–Si 3.18 Å and Na–Cr 3.21 Å.", "Formation energy: −2.512 eV per atom, from bcc Na (space group Im-3m), antiferromagnetic bcc Cr (space group Im-3m), Si (space group Fd-3m) and O₂ molecules.", "Magnetism: antiferromagnetic, with no net moment. Spins are opposed in all of the Cr–Cr pairs at 3.08 Å. The spins form alternating (001) layers, 2.5 Å apart. The moments within atomic spheres, whose radii are about 0.4 of each atom's shortest bond and so grow with it, are Cr ±2.34 μB.", "This is the lowest state found from 11 collinear starts. On the structure relaxed from parallel spins, rougher runs with fewer k-points give the states these energies in meV per Cr, by the share of Cr–Cr pairs that are opposed: this order (all at 3.10 Å and all at 5.48 Å), −3.0; all at 3.10 Å and half at 5.48 Å, −2.3; all at 3.10 Å and none at 5.48 Å, −1.8; half at 3.10 Å and half at 5.48 Å, −1.6; parallel, 0. With each relaxed and with the full k-points, this state lies 4.2 meV per Cr below parallel spins. The list leaves out further states, from −1.0 up.", "Band gap (PBE+D3): 2.19 eV, direct, at the zone-boundary point k = (0, 0, 0.5). The conduction bands are as low at a point near k = (0.08, 0, 0.38), to within 0.01 eV. Here k is in the reciprocal axes of the conventional cell."]}, "run_times": {"this_calculation": ["PBE+D3 single point, 8 runs: from 9 s (20 atoms, 32 k-points, light settings) to 20 s (40 atoms, 16 k-points, spin-polarised, light settings) on 4 vCPUs (Intel Xeon), summing to 1.9 min.", "PBE+D3 single point, 8 runs (spin-polarised): from 4 s (40 atoms, 16 k-points, light settings) to 28 s (20 atoms, 175 k-points) on 16 vCPUs, summing to 85 s.", "PBE+D3 relaxation, 2 runs (20 atoms, 45 k-points, spin-polarised): 6 s (7 steps) and 10 s (5 steps) on 16 vCPUs.", "PBE+D3 single point with band energies, 3 runs (20 atoms, 175 k-points, spin-polarised): from 13 s (bands at 34 k-points) to 18 s (bands at 106 k-points) on 16 vCPUs (AMD EPYC), summing to 48 s.", "s-dftd3, D3 dispersion energies at several volumes (20 atoms): 1 s on 4 vCPUs (AMD EPYC).", "Together these used 48 vCPU-minutes."]}}